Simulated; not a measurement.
{"formula": "Hf3AlB4", "space_group": "Pmmm", "property": "plasma frequency and Fermi velocity", "method": {"name": "r²SCAN", "program": "The DFT code and BoltzTraP2 26.3.1", "known_error": "In our tests on 28 metals, its plasma frequencies missed the measured ones by 13% in the median and were mostly too high, most of all in the magnets Fe and FeSn, at 1.7 and 2.6 times the measured."}, "notes": ["BoltzTraP2 interpolated the bands from 936 irreducible k-points. The sums over the Fermi surface are at 300 K, without spin–orbit coupling. The plasma frequency is Drude's, unscreened. All electrons are taken to have one mean free path λ, which isn't calculated. Correlations that make electrons heavier are left out."], "structure": {"cell": {"a": 3.149, "b": 3.523, "c": 8.574}, "sites": [["Hf", "1a", 0, 0, 0], ["Hf", "2s", 0.5, 0, 0.3093], ["Al", "1g", 0, 0.5, 0.5], ["B", "2r", 0, 0.5, 0.2136], ["B", "2t", 0.5, 0.5, 0.1086]], "relaxed_in": "r²SCAN", "starting_structure": "a calculated one from the Open Quantum Materials Database"}, "values": {"plasma_frequency_eV": 3.57, "rms_fermi_velocity_1e5_m_per_s": 4.71, "resistivity_times_mean_free_path_1e-16_ohm_m2": 19.7, "lowest_plasma_frequency_eV": 3.06, "highest_plasma_frequency_eV": 3.84, "resistivity_times_mean_free_path_along_best_axis_1e-16_ohm_m2": 17.0, "resistivity_times_mean_free_path_along_worst_axis_1e-16_ohm_m2": 26.6}, "ground_state": {"method": "r²SCAN", "program": "dft", "energy_above_hull_meV_per_atom": 76, "magnetic_order": "none"}, "notes_on_the_results": {"notes": ["The plasma frequency is 3.84 eV along a, 3.78 along b and 3.06 along c, with a root mean square of 3.57. On their own k-mesh, these sums have 0.26 states per eV and atom at the Fermi level.", "The resistivity times λ is 17.0 × 10⁻¹⁶ Ω m² along b, 18.1 along a and 26.6 along c, with a harmonic mean of 19.7."]}, "run_times": {"this_property": ["r²SCAN single point with band energies (8 atoms, 432 k-points, bands at 150 k-points): 15 s on 4 vCPUs (AMD EPYC).", "r²SCAN single point with band energies, 4 runs (8 atoms, 432 k-points): from 6 s to 10 s (both of those: bands at 320 k-points) on 16 vCPUs, summing to 32 s.", "BoltzTraP2, band interpolation and Boltzmann transport, 3 runs (8 atoms, 4 bands): from 5 s (150 irreducible k-points) to 9 s (936 irreducible k-points) on 4 vCPUs (AMD EPYC), summing to 19 s.", "Together these used 11 vCPU-minutes."]}}